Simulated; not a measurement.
{"formula": "ZrFe4Ir", "space_group": "F-43m", "property": "Bader charges", "method": {"name": "r²SCAN, with Bader's analysis of the density", "program": "our DFT code", "known_error": "In our tests on over 100 crystals, our DFT code's and VASP's mean charges of an element differed by 0.01 e in the median, and by about 0.3 e at most, in perchlorates, where our DFT code's match a calculation with all the electrons."}, "notes": ["A Bader charge is not an oxidation state: in a salt it's usually smaller, and in an alloy it also counts how the atoms share the space.", "Our own script averages the atoms' charges, and gives any maximum of the density on a bond between two like atoms of a non-metal or metalloid to those atoms.", "Electrons between the atoms, as in an electride, count as an atom's unless the density has a maximum there.", "The values leave out spin–orbit coupling.", "The remaining notes are on the crystal's structure and ground state.", "r²SCAN puts the magnetic metals Cr, Fe and Co too low in energy beside many of their compounds, so one that has been made can seem unstable, most of all where that element is among its competing phases.", "The magnetic orders were compared without spin–orbit coupling, which is strong on Ir, and can change which is lowest.", "r²SCAN can give a metal moments that are too large, or that the real one lacks, and can choose the wrong order."], "values": {"mean_charges_e": {"Zr": 1.65, "Fe": -0.09, "Ir": -1.31}, "mean_basin_volumes_Å3": {"Zr": 12.7, "Fe": 12.0, "Ir": 21.3}}, "structure": {"cell": {"a": 6.899}, "sites": [["Zr", "4a", 0, 0, 0], ["Fe", "16e", 0.6245, 0.6245, 0.6245], ["Ir", "4c", 0.25, 0.25, 0.25]], "relaxed_in": "r²SCAN", "starting_structure": "a calculated one from the Alexandria database"}, "ground_state": {"method": "r²SCAN", "program": "our DFT code", "energy_above_hull_meV_per_atom": 93, "magnetic_order": "ferromagnetic"}, "run_times": {"this_property": ["Our DFT code, r²SCAN single point with Bader charges (6 atoms, 10×10×10 k-mesh, spin-polarised): 41 s on 4 vCPUs (AMD EPYC)."]}}